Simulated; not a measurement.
{"formula": "YCl3", "space_group": "C2/m", "property": "relaxed structure and ground state", "method": {"name": "r²SCAN", "program": "ABINIT 10.8.3", "in_general": "The crystal is relaxed with density functional theory in ABINIT, a plane-wave PAW code, using r²SCAN, a meta-GGA functional, with spin. DFT starts from a learned potential's guess (PET-MAD or PET-OMat) where that lies near the starting structure, and from the starting structure too where the guess goes far. A few collinear magnetic orders are tried wherever a moment survives, and the relaxation keeps the starting symmetry unless such an order lowers it. All this is at 0 K, for perfectly ordered crystals, without zero-point energy, spin–orbit coupling, a Hubbard U or long-range dispersion forces. ABINIT's PAW files are the JTH set, which was made with PBE."}, "structure": {"cell": {"a": 6.931, "b": 11.968, "c": 6.554, "beta": 109.97}, "sites": [["Y", "4g", 0, 0.1665, 0], ["Cl", "4i", 0.2078, 0, 0.2427], ["Cl", "8j", 0.2402, 0.1827, 0.7619]], "relaxed_in": "r²SCAN", "starting_structure": "a measured one from the Crystallography Open Database", "before_relaxation": {"space_group": "C2/m", "cell": {"a": 6.92, "b": 11.94, "c": 6.44, "beta": 111}, "sites": [["Y", "4g", 0, 0.166, 0], ["Cl", "4i", 0.211, 0, 0.247], ["Cl", "8j", 0.229, 0.179, 0.76]]}}, "values": {"volume_Å3_per_atom": 31.93, "density_g_per_cm3": 2.54, "formation_energy_eV_per_atom": -2.628, "band_gap_eV": 5.29, "least_direct_gap_eV": 5.37, "magnetic_order": "none"}, "measured": ["Measured at an unlisted temperature: a = 6.920 Å, b = 11.940 Å, c = 6.440 Å and β = 111.00° (Templeton and Carter, Journal of Physical Chemistry 58, 940, 1954; COD 1528118). The relaxed volume is 2.9% larger. In the measured cell, the relaxed fractional coordinates put every atom within 0.09 Å of its measured place."], "notes_on_the_results": {"notes": ["Relaxed YCl₃: space group C2/m, 8 atoms in the primitive cell, 31.93 Å³ per atom, 2.54 g/cm³", "Neighbours: Y has 6 Cl at 2.65 Å [YCl₆ octahedron, angles 82 to 95°]. Cl1 has 2 Y at 2.65 Å (98° apart). Cl2 has 2 Y at 2.65 Å (98° apart). The shortest Y–Y distance is 3.98 Å.", "The strongest bonds, judged by their lengths, form layers, and the shortest contact between those is Cl–Cl at 3.84 Å.", "Formation energy: −2.628 eV per atom, from hcp Y (space group P6_3/mmc, ferromagnetic in r²SCAN, unlike the real metal; the moments lower it by about 40 meV per atom) and Cl₂ molecules.", "Magnetism: no moments survive from a start with parallel spins.", "Band gap (r²SCAN): 5.29 eV, indirect, from Γ to the zone-boundary point k = (0, 1, 0). The least direct gap is 5.37 eV, at the zone-boundary point k = (0, 1, 0). Here k is in the reciprocal axes of the conventional cell."]}, "run_times": {"this_calculation": ["ABINIT, r²SCAN single point (8 atoms, 3×3×3 k-mesh, spin-polarised, light settings): 1.8 min on 16 vCPUs (AMD EPYC).", "The learned potential PET-OMat, finite-difference Hessian to precondition DFT's relaxation, 2 runs (8 atoms): 10 to 11 s each on 4 vCPUs (AMD EPYC).", "ABINIT, r²SCAN relaxation, 2 runs (8 atoms): 9.1 min (100 k-points, 4 steps) and 10 min (3×3×3 k-mesh, 7 steps) on 16 vCPUs (AMD EPYC).", "ABINIT, r²SCAN single point with band energies (8 atoms, 36 k-points, bands at 109 k-points): 4.0 min on 16 vCPUs (AMD EPYC).", "Together these used 6.7 vCPU-hours."]}}